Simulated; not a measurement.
{"formula": "Sr4CoHfO8", "space_group": "Cmmm", "property": "magnetic ordering temperature, exchange couplings and magnons", "method": {"name": "r²SCAN+U (U = 2.3 eV on Co) fit to collinear orders' energies, with a classical Monte Carlo", "program": "The DFT code and UppASD 6.0.2", "known_error": "On oxides and fluorides with a U it was mostly too low, and came within a quarter of the measured ordering temperature for 7 of 9 in our first test but only 1 of 11 in a second, where it gave 0.1 to 2 times the measured one, and it was far too high for a ferromagnetic iodide."}, "notes": ["The couplings are from the energies of collinear orders, with the relaxed crystal held. 18 runs were made, in cells of up to 42 atoms. The k-meshes have 54 to 81 points.", "The magnons are from linear spin-wave theory without anisotropy.", "The Curie–Weiss temperature is much rougher than an ordering temperature, and can have the wrong sign where couplings compete.", "A coupling's neighbours are the number of such pairs that an atom of its first site has, on average.", "With the same couplings, quantum spins S would have mean-field and Curie–Weiss temperatures (S + 1)/S times as large as these classical ones.", "With a U the couplings and magnons may still be too strong. Classical spins order too low, which can hide that in the temperature.", "The values leave out spin–orbit coupling.", "The remaining notes are on the crystal's structure and ground state.", "In our tests on oxides, the gap in r²SCAN with a U missed measured ones by 0.5 eV on average, and was about as often too wide as too narrow.", "r²SCAN+U can choose the wrong magnetic order, or give one to a crystal that really has none."], "values": {"neel_temperature_K": 3.8, "mean_field_temperature_K": 5.2, "curie_weiss_temperature_K": -4.3, "model_keeps_the_order": true, "magnon_bandwidth_meV": 3.1, "fastest_magnon_speed_km_per_s": 2.1, "slowest_magnon_speed_km_per_s": 0.84, "mean_spins_with_what_they_induce_μB": {"Co": 1.0}, "chief_couplings": [{"pair": "Co–Co", "distance_Å": 5.51, "neighbours": 2, "spins": "parallel", "J_meV": 0.08}, {"pair": "Co–Co", "distance_Å": 5.51, "neighbours": 2, "spins": "opposed", "J_meV": 0.03}, {"pair": "Co–Co", "distance_Å": 6.9, "neighbours": 2, "spins": "opposed", "J_meV": -0.1}, {"pair": "Co–Co", "distance_Å": 6.9, "neighbours": 2, "spins": "parallel", "J_meV": -0.02}, {"pair": "Co–Co", "distance_Å": 7.79, "neighbours": 4, "spins": "opposed", "J_meV": -0.27}, {"pair": "Co–Co", "distance_Å": 8.83, "neighbours": 8, "spins": "half opposed", "J_meV": 0.0}]}, "structure": {"cell": {"a": 5.511, "b": 12.656, "c": 5.507}, "sites": [["Sr", "4i", 0, 0.3529, 0], ["Sr", "4j", 0, 0.1439, 0.5], ["Co", "2a", 0, 0, 0], ["Hf", "2c", 0.5, 0, 0.5], ["O", "4i", 0, 0.1541, 0], ["O", "4j", 0, 0.3354, 0.5], ["O", "8o", 0.2398, 0, 0.2382]], "relaxed_in": "r²SCAN+U (U = 2.3 eV on Co)", "starting_structure": "a guess, made by putting other elements into another crystal's structure, and relaxing or resizing it with learned potentials"}, "ground_state": {"method": "r²SCAN+U", "program": "dft", "energy_above_hull_meV_per_atom": 5, "magnetic_order": "antiferromagnetic"}, "notes_on_the_results": {"notes": ["They are fitted to E = −Σ J e·e over pairs of unit vectors, so a positive J favours parallel spins. There are 7 couplings, out to 8.8 Å, which take in those of longer bonds. The fit misses the energies by 0.01 meV per spin, where those energies span 1.4 meV per spin. Its orbitals' filling has less symmetry than its atoms, so pairs that only the atoms' symmetry relates have couplings of their own, and the spins' order is given its best orientation to the orbitals. The model keeps that filling at every temperature.", "All of one atom's couplings add up to: Co +1.36 meV. In such a sum each counts as positive where it favours this order. In the model, parallel spins lie 1.2 meV per spin above this order, with the structure held.", "In the model this order is stable against every small turn, so no spiral, canting or other order lies lower."]}, "run_times": {"this_property": ["r²SCAN+U single point, 18 runs (spin-polarised): from 48 s (28 atoms, 72 k-points) to 98 s (42 atoms, 54 k-points) on 16 vCPUs (Intel Xeon), summing to 18 min.", "UppASD, classical Heisenberg Monte Carlo temperature scan with the model's ground state and spin waves (2 spins and 20 couplings per cell, supercells of some thousands of spins): 40 s on 16 vCPUs (AMD EPYC).", "Together these used 5.0 vCPU-hours."]}}